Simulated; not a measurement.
{"material": "amorphous Lu₀.₆Ta₀.₄O₁.₉ on monolayer WSe₂", "family": "amorphous insulators on monolayer channels", "design": {"channel": "WSe2", "host": "Lu", "guest": "Ta", "share": 0.4, "nitrogen": 0}, "what": "one periodic stack of amorphous Lu₀.₆Ta₀.₄O₁.₉ and monolayer WSe₂, with two interfaces", "formula": "Lu24Ta16W12H8O80Se24", "method": "A stack is periodic, with one perfect trigonal prismatic sheet of 12 formula units between the two faces of a film of the insulator. The film was melted and quenched alone by the learned potential PET-MAD, with every mass set to 25 u, and four hydrogens on each face, which extra anions balance (two H₂O in an oxide). Restraints kept it within 21 Å, the anions apart, and each hydrogen on an anion near its face. That potential, with D3's dispersion, laid the sheet on the film and set the stack's height. Then r²SCAN+rVV10 relaxed its atoms for up to about eight steps at Γ, and r²SCAN at one other k-point lined up the sheet and the film's middle by the potentials at their atoms. The insulator's edges are medians over 6 cells of the glass alone, which PET-MAD quenched and r²SCAN relaxed. They are from PBE0 with 1/ε∞ of exact exchange, in one snapshot of PET-MAD's zero-point and 300 K vibrations. The sheet is cut from the 2H crystal, as r²SCAN+rVV10 relaxes that. Its edges are the free sheet's in HSE06, each moved as spin–orbit coupling moves r²SCAN's. The code is our DFT code, but for the crystal, the spin–orbit shifts and the glass's ε∞, which are VASP's.", "check_against_measurements": {"summary": "This method failed its check, against 20 barriers for holes by photoemission on MoS₂ and WS₂ of one or more layers. A change of insulator was 1.31 eV off (root mean square), where 0.5 was allowed and predicting no change gives 1.28. The values were 1.0 eV off, and the worst, one each of TiO₂ and ZnO, 2.5 eV. Three changes of channel on silica were 0.95 eV off, against 0.57. Six conduction edges by internal photoemission were from 0.4 eV too low to 1.4 eV too high. These figures are from before hydrogen was tethered to the anions in the melt. The channel's gap, which the barrier for electrons subtracts, is unchecked, as are the density, the permittivity and the bonds.", "properties": {}}, "caveats": ["The barriers rest on the dipoles of the film's faces, which the potential and the assumed amount of hydrogen set, and the standard errors leave that out. The potential feels no long-range field, and nothing keeps a film unpolarised. So a stack's barriers are for the film's middle, between faces whose own can differ by 2 eV. An insulator that is grown on a sheet may meet it quite differently, and its screening of the sheet's gap isn't included.", "A stack has a gap if r²SCAN gives it over 0.3 eV at its one k-point. The others are averaged in, and the mean is unsound if they are the majority.", "By our own rule, a cell is partly crystallised if its cations' strongest Bragg peak is over half a perfect crystal's. Glassy ones have 0.15 to 0.4 of it, and some lie between.", "The hybrid's gaps of these glasses can miss those of real films by about 2 eV either way. Silica's is 9.9 eV against a measured 8.9 (Afanas'ev and Stesmans, 2000).", "The quick quench leaves defects in some films, such as molecules of water, or silicon with under four anions."], "this_stack": {"electron_barrier_ev": 2.166, "hole_barrier_ev": 2.015, "r2scan_gap_at_one_k_point_ev": 2.273}, "mean_of_all_stacks": {"electron_barrier_ev": 1.62, "hole_barrier_ev": 2.561, "percent_with_a_gap": 100.0}, "partly_crystallised": false, "strongest_bragg_peak_of_the_cations": 0.258, "closest_pair_across_without_hydrogen": {"atoms": "Se–Lu", "angstrom": 3.08}, "hydrogens_on_no_anion": 0, "oxygens_with_two_or_more_hydrogens": 0, "quench_ps": 15.0, "structure_from_learned_potential": {"lattice_angstrom": [[11.424, 0.0, 0.0], [-5.712, 9.894, 0.0], [0.0, 0.0, 24.151]], "sites_fractional": [["W", 0.1605, 0.6436, 0.0669], ["Se", 0.8277, 0.3128, 0.9967], ["Se", 0.8286, 0.3107, 0.1356], ["W", 0.3292, 0.9783, 0.0656], ["Se", 0.9915, 0.6417, 0.9994], ["Se", 0.9935, 0.6446, 0.1358], ["W", 0.1625, 0.1443, 0.0643], ["Se", 0.8273, 0.8089, 0.9961], ["Se", 0.8257, 0.8113, 0.1343], ["W", 0.327, 0.4768, 0.065], ["Se", 0.9946, 0.1444, 0.9957], ["Se", 0.9945, 0.1422, 0.1314], ["W", 0.4942, 0.8111, 0.0656], ["Se", 0.1607, 0.4791, 0.9968], ["Se", 0.1608, 0.4756, 0.1344], ["W", 0.4942, 0.3113, 0.0654], ["Se", 0.1603, 0.9751, 0.9972], ["Se", 0.1625, 0.9786, 0.1337], ["W", 0.6598, 0.6436, 0.0656], ["Se", 0.3285, 0.3113, 0.9954], ["Se", 0.3266, 0.3103, 0.134], ["W", 0.8264, 0.9763, 0.0638], ["Se", 0.4944, 0.6451, 0.9964], ["Se", 0.4919, 0.6424, 0.1336], ["W", 0.6621, 0.1467, 0.0655], ["Se", 0.3265, 0.8099, 0.9975], ["Se", 0.3284, 0.8118, 0.1349], ["W", 0.8253, 0.4759, 0.0674], ["Se", 0.495, 0.1447, 0.9965], ["Se", 0.4948, 0.1454, 0.1344], ["W", 0.993, 0.8104, 0.0663], ["Se", 0.6618, 0.4777, 0.997], ["Se", 0.6582, 0.4769, 0.1353], ["W", 0.9937, 0.3115, 0.0652], ["Se", 0.6594, 0.9778, 0.996], ["Se", 0.6625, 0.98, 0.1335], ["Lu", 0.9907, 0.7228, 0.6939], ["Ta", 0.2309, 0.3632, 0.6299], ["Lu", 0.5982, 0.6717, 0.3165], ["O", 0.8607, 0.6906, 0.505], ["Ta", 0.79, 0.3579, 0.7337], ["Lu", 0.8274, 0.973, 0.2458], ["O", 0.9323, 0.5316, 0.4419], ["O", 0.9953, 0.73, 0.3539], ["O", 0.5792, 0.8353, 0.3713], ["O", 0.6696, 0.5266, 0.5967], ["O", 0.8213, 0.2509, 0.6757], ["O", 0.0522, 0.3199, 0.6127], ["O", 0.0295, 0.0146, 0.5193], ["O", 0.149, 0.057, 0.8634], ["O", 0.6471, 0.1296, 0.4471], ["O", 0.2867, 0.5503, 0.5994], ["Ta", 0.1765, 0.513, 0.7702], ["O", 0.6679, 0.1524, 0.571], ["O", 0.9031, 0.5235, 0.6671], ["Lu", 0.252, 0.8329, 0.3747], ["O", 0.4854, 0.9609, 0.511], ["O", 0.6456, 0.3507, 0.4801], ["O", 0.1033, 0.156, 0.7354], ["Ta", 0.2272, 0.5888, 0.2999], ["Ta", 0.5764, 0.4481, 0.426], ["O", 0.1996, 0.5779, 0.5089], ["O", 0.7668, 0.4915, 0.7808], ["O", 0.7505, 0.0685, 0.298], ["Lu", 0.4087, 0.6977, 0.6696], ["O", 0.1117, 0.7831, 0.9003], ["O", 0.9886, 0.4439, 0.759], ["O", 0.4435, 0.2744, 0.8016], ["O", 0.1881, 0.7343, 0.6845], ["O", 0.4753, 0.4798, 0.3742], ["Lu", 0.5388, 0.9511, 0.2957], ["O", 0.7342, 0.7995, 0.5656], ["Lu", 0.2508, 0.3147, 0.3726], ["O", 0.3339, 0.3011, 0.6789], ["Ta", 0.4112, 0.8139, 0.7957], ["Ta", 0.8439, 0.2344, 0.6018], ["O", 0.4886, 0.7157, 0.5204], ["Lu", 0.9126, 0.5595, 0.298], ["Lu", 0.5194, 0.3497, 0.6339], ["Lu", 0.2461, 0.1439, 0.5216], ["O", 0.4857, 0.1074, 0.2738], ["Lu", 0.8704, 0.5818, 0.5737], ["O", 0.152, 0.6192, 0.3672], ["O", 0.3941, 0.8428, 0.6079], ["O", 0.2021, 0.4715, 0.693], ["O", 0.7204, 0.681, 0.7148], ["O", 0.2532, 0.059, 0.7616], ["Lu", 0.9329, 0.2393, 0.3273], ["O", 0.5248, 0.5224, 0.4861], ["O", 0.1447, 0.4074, 0.3403], ["Lu", 0.9712, 0.0842, 0.4464], ["O", 0.907, 0.4094, 0.5692], ["O", 0.3657, 0.0666, 0.6691], ["O", 0.462, 0.2225, 0.5648], ["Ta", 0.3472, 0.5371, 0.5155], ["O", 0.3069, 0.3641, 0.5571], ["O", 0.3843, 0.5803, 0.2836], ["O", 0.5657, 0.2967, 0.3789], ["O", 0.5989, 0.8165, 0.2479], ["O", 0.6935, 0.2154, 0.7789], ["O", 0.8743, 0.7478, 0.6292], ["O", 0.9701, 0.7782, 0.7798], ["Lu", 0.7047, 0.7432, 0.481], ["O", 0.1446, 0.1543, 0.6181], ["Ta", 0.4185, 0.1479, 0.3348], ["O", 0.3799, 0.9544, 0.8221], ["O", 0.4729, 0.0024, 0.3723], ["O", 0.8497, 0.3769, 0.335], ["O", 0.1045, 0.9263, 0.66], ["O", 0.7343, 0.6026, 0.4102], ["O", 0.9795, 0.2016, 0.2458], ["O", 0.3832, 0.1126, 0.4669], ["Ta", 0.5499, 0.9299, 0.4304], ["O", 0.0238, 0.1203, 0.3595], ["Lu", 0.777, 0.3255, 0.417], ["O", 0.9111, 0.8644, 0.4235], ["O", 0.3648, 0.7926, 0.4368], ["O", 0.1967, 0.3943, 0.814], ["Ta", 0.9511, 0.7109, 0.4356], ["O", 0.2837, 0.4661, 0.4448], ["Lu", 0.1014, 0.4785, 0.4311], ["O", 0.4866, 0.5473, 0.6475], ["Ta", 0.2683, 0.8945, 0.6312], ["O", 0.5447, 0.8211, 0.8427], ["O", 0.3469, 0.2521, 0.312], ["O", 0.7129, 0.5516, 0.2851], ["Lu", 0.0874, 0.5355, 0.6271], ["O", 0.3782, 0.6455, 0.7564], ["O", 0.9377, 0.2693, 0.4262], ["Lu", 0.007, 0.93, 0.337], ["O", 0.6134, 0.8141, 0.647], ["O", 0.1338, 0.8061, 0.4548], ["Lu", 0.1651, 0.8868, 0.828], ["O", 0.2529, 0.9601, 0.5629], ["Ta", 0.5361, 0.1614, 0.5075], ["O", 0.2362, 0.002, 0.3484], ["O", 0.1889, 0.2004, 0.4474], ["O", 0.8046, 0.8319, 0.3064], ["O", 0.8405, 0.067, 0.5895], ["O", 0.4701, 0.9055, 0.7291], ["O", 0.3251, 0.7849, 0.2981], ["Lu", 0.2341, 0.2248, 0.8083], ["O", 0.0782, 0.5527, 0.2552], ["Lu", 0.6205, 0.9199, 0.5655], ["O", 0.212, 0.6825, 0.8079], ["Ta", 0.2023, 0.1064, 0.6915], ["O", 0.0254, 0.9776, 0.2488], ["O", 0.688, 0.6813, 0.8397], ["Lu", 0.9517, 0.9589, 0.5948], ["O", 0.1005, 0.7076, 0.5852], ["Lu", 0.2703, 0.7957, 0.5153], ["Lu", 0.4785, 0.1168, 0.7541], ["Ta", 0.778, 0.6597, 0.7847], ["O", 0.6197, 0.3096, 0.6968], ["Ta", 0.6728, 0.6831, 0.6345], ["O", 0.7036, 0.9336, 0.4731], ["H", 0.072, 0.2401, 0.2348], ["H", 0.5329, 0.7566, 0.2213], ["H", 0.6427, 0.4585, 0.2805], ["H", 0.1101, 0.0505, 0.2359], ["H", 0.5958, 0.7728, 0.8431], ["H", 0.5241, 0.3544, 0.8135], ["H", 0.1154, 0.701, 0.9003], ["H", 0.123, 0.0498, 0.9018]]}, "structure_after_r2scan": {"lattice_angstrom": [[11.424, 0.0, 0.0], [-5.712, 9.894, 0.0], [0.0, 0.0, 24.151]], "sites_fractional": [["W", 0.9979, 0.538, 0.0559], ["Se", 0.6643, 0.2037, 0.987], ["Se", 0.6643, 0.2045, 0.126], ["W", 0.1643, 0.8711, 0.0557], ["Se", 0.8301, 0.5365, 0.9865], ["Se", 0.8314, 0.5383, 0.125], ["W", 0.9977, 0.0368, 0.0563], ["Se", 0.6631, 0.7039, 0.9861], ["Se", 0.6646, 0.7032, 0.1253], ["W", 0.1636, 0.3719, 0.0564], ["Se", 0.8298, 0.037, 0.9876], ["Se", 0.83, 0.0365, 0.125], ["W", 0.3304, 0.7043, 0.0561], ["Se", 0.9971, 0.3708, 0.9869], ["Se", 0.9976, 0.3726, 0.1256], ["W", 0.3319, 0.2044, 0.0559], ["Se", 0.9972, 0.8713, 0.9867], ["Se", 0.9963, 0.8687, 0.1249], ["W", 0.4977, 0.5376, 0.0561], ["Se", 0.1643, 0.2055, 0.9873], ["Se", 0.1655, 0.2044, 0.1246], ["W", 0.6625, 0.8688, 0.0562], ["Se", 0.3309, 0.5378, 0.9869], ["Se", 0.3309, 0.5379, 0.1256], ["W", 0.498, 0.0377, 0.0566], ["Se", 0.1644, 0.7044, 0.9864], ["Se", 0.164, 0.705, 0.1252], ["W", 0.6644, 0.3704, 0.0563], ["Se", 0.3324, 0.038, 0.9869], ["Se", 0.3304, 0.0373, 0.1254], ["W", 0.8301, 0.7039, 0.0553], ["Se", 0.4984, 0.371, 0.9868], ["Se", 0.4981, 0.371, 0.1254], ["W", 0.8309, 0.2053, 0.0566], ["Se", 0.4972, 0.8709, 0.987], ["Se", 0.4962, 0.8699, 0.1256], ["Lu", 0.033, 0.7519, 0.6934], ["Ta", 0.272, 0.3891, 0.6346], ["Lu", 0.6583, 0.708, 0.3226], ["O", 0.9098, 0.7272, 0.5082], ["Ta", 0.8339, 0.3913, 0.7376], ["Lu", 0.8775, 0.0052, 0.2483], ["O", 0.9761, 0.5661, 0.4396], ["O", 0.0541, 0.7733, 0.3575], ["O", 0.63, 0.8663, 0.375], ["O", 0.7156, 0.5595, 0.6017], ["O", 0.8635, 0.2783, 0.6798], ["O", 0.0958, 0.348, 0.6147], ["O", 0.079, 0.0502, 0.522], ["O", 0.1782, 0.0627, 0.8671], ["O", 0.6986, 0.1603, 0.4512], ["O", 0.335, 0.5786, 0.6035], ["Ta", 0.2185, 0.5388, 0.7745], ["O", 0.7104, 0.1792, 0.5749], ["O", 0.9494, 0.5501, 0.6689], ["Lu", 0.2987, 0.862, 0.378], ["O", 0.5313, 0.9915, 0.513], ["O", 0.7008, 0.3853, 0.4836], ["O", 0.1449, 0.1773, 0.7395], ["Ta", 0.2866, 0.623, 0.2997], ["Ta", 0.6304, 0.4826, 0.4301], ["O", 0.241, 0.6021, 0.5131], ["O", 0.8283, 0.5335, 0.7812], ["O", 0.8066, 0.1015, 0.3024], ["Lu", 0.4532, 0.7247, 0.6738], ["O", 0.9951, 0.7403, 0.8621], ["O", 0.0326, 0.468, 0.7625], ["O", 0.4755, 0.2959, 0.8067], ["O", 0.2365, 0.7638, 0.6859], ["O", 0.5272, 0.5105, 0.3778], ["Lu", 0.5931, 0.984, 0.3005], ["O", 0.7766, 0.829, 0.5719], ["Lu", 0.305, 0.3482, 0.3764], ["O", 0.3753, 0.3269, 0.6831], ["Ta", 0.4527, 0.8431, 0.8021], ["Ta", 0.8871, 0.2622, 0.6063], ["O", 0.5316, 0.7423, 0.5254], ["Lu", 0.9854, 0.5958, 0.3058], ["Lu", 0.5635, 0.3835, 0.639], ["Lu", 0.2968, 0.176, 0.526], ["O", 0.5411, 0.1402, 0.278], ["Lu", 0.9121, 0.6085, 0.5751], ["O", 0.1885, 0.6469, 0.3632], ["O", 0.4456, 0.8736, 0.6118], ["O", 0.2452, 0.497, 0.6967], ["O", 0.7911, 0.7136, 0.7197], ["O", 0.2938, 0.0785, 0.7664], ["Lu", 0.9935, 0.2756, 0.3253], ["O", 0.5693, 0.548, 0.49], ["O", 0.2055, 0.4452, 0.3411], ["Lu", 0.0264, 0.1202, 0.448], ["O", 0.9499, 0.4362, 0.5717], ["O", 0.4122, 0.0953, 0.6741], ["O", 0.513, 0.2568, 0.5685], ["Ta", 0.3917, 0.5634, 0.5193], ["O", 0.3534, 0.3933, 0.5615], ["O", 0.4476, 0.6217, 0.2842], ["O", 0.6222, 0.332, 0.3821], ["O", 0.6541, 0.8565, 0.2487], ["O", 0.7369, 0.2508, 0.7845], ["O", 0.9242, 0.7787, 0.6284], ["O", 0.034, 0.8483, 0.7684], ["Lu", 0.7448, 0.7701, 0.4885], ["O", 0.1896, 0.1821, 0.622], ["Ta", 0.4734, 0.1807, 0.3389], ["O", 0.4154, 0.9778, 0.8303], ["O", 0.5229, 0.034, 0.3769], ["O", 0.9048, 0.4043, 0.3364], ["O", 0.1548, 0.9564, 0.6591], ["O", 0.781, 0.6468, 0.4145], ["O", 0.0249, 0.2298, 0.2412], ["O", 0.4372, 0.1529, 0.469], ["Ta", 0.5974, 0.9605, 0.435], ["O", 0.0843, 0.16, 0.3604], ["Lu", 0.8272, 0.3539, 0.4182], ["O", 0.9722, 0.9071, 0.4246], ["O", 0.4109, 0.8175, 0.4393], ["O", 0.2377, 0.4171, 0.8168], ["Ta", 0.0003, 0.7503, 0.4385], ["O", 0.3326, 0.5016, 0.4465], ["Lu", 0.152, 0.5156, 0.4317], ["O", 0.5389, 0.5793, 0.6569], ["Ta", 0.3176, 0.9252, 0.6344], ["O", 0.5833, 0.8444, 0.8485], ["O", 0.4021, 0.2849, 0.3162], ["O", 0.7836, 0.59, 0.2942], ["Lu", 0.1322, 0.5636, 0.6278], ["O", 0.4169, 0.6774, 0.7603], ["O", 0.9935, 0.3055, 0.427], ["Lu", 0.0645, 0.9674, 0.3375], ["O", 0.6605, 0.8432, 0.6545], ["O", 0.1826, 0.8339, 0.4589], ["Lu", 0.1958, 0.9001, 0.8272], ["O", 0.3078, 0.9912, 0.5649], ["Ta", 0.5866, 0.1951, 0.5118], ["O", 0.2897, 0.035, 0.352], ["O", 0.2422, 0.2364, 0.4517], ["O", 0.8589, 0.8675, 0.3092], ["O", 0.8834, 0.0948, 0.5943], ["O", 0.5163, 0.9425, 0.7373], ["O", 0.3795, 0.8187, 0.3023], ["Lu", 0.2643, 0.2384, 0.8142], ["O", 0.1408, 0.5836, 0.2534], ["Lu", 0.6636, 0.9482, 0.5714], ["O", 0.25, 0.711, 0.8128], ["Ta", 0.2473, 0.1307, 0.6959], ["O", 0.0766, 0.0101, 0.2486], ["O", 0.7384, 0.7327, 0.8375], ["Lu", 0.9974, 0.9889, 0.5969], ["O", 0.146, 0.7371, 0.587], ["Lu", 0.3173, 0.8218, 0.519], ["Lu", 0.5225, 0.1447, 0.76], ["Ta", 0.8533, 0.7091, 0.7959], ["O", 0.6624, 0.3399, 0.7013], ["Ta", 0.725, 0.7158, 0.644], ["O", 0.7462, 0.9596, 0.4785], ["H", 0.1134, 0.268, 0.225], ["H", 0.581, 0.7864, 0.2277], ["H", 0.7146, 0.4959, 0.2903], ["H", 0.1597, 0.0845, 0.2348], ["H", 0.6434, 0.804, 0.8445], ["H", 0.5514, 0.3849, 0.8149], ["H", 0.995, 0.6658, 0.8809], ["H", 0.1267, 0.0469, 0.9006]]}, "definitions": "The barrier for holes is the channel's valence edge less the insulator's, and that for electrons is the insulator's conduction edge less the channel's. By our own rule, the glass's valence edge passes over one filled level for every 20 anions, which in oxides usually puts it 0.2 to 0.7 eV under the highest, and with nitrogen can put it further. Its conduction edge passes over up to as many empty levels that are spread over fewer than ten atoms.", "run_times": ["r²SCAN and HSE06 on the channel in our DFT code, 2 runs (3 to 12 atoms): 24 to 45 s each on 16 vCPUs (AMD EPYC, Intel Xeon).", "melt, quench and vibrations of the glass with PET-MAD, 6 runs (99 atoms): 1,550 to 3,095 s each on 4 vCPUs (AMD EPYC).", "r²SCAN relaxation of the glass in our DFT code, 6 runs (99 atoms): 196 to 558 s each on 16 vCPUs (AMD EPYC, Intel Xeon).", "levels of the glass in our DFT code, once with HSE06 and twice with dielectric-dependent PBE0, 6 runs (99 atoms): 344 to 641 s each on 16 vCPUs (AMD EPYC).", "melt and quench of the film with PET-MAD, 16 runs (128 atoms): 2,063 to 2,522 s each on 4 vCPUs (AMD EPYC).", "relaxation of the sheet on the film with PET-MAD and D3, 16 runs (164 atoms): 469 to 928 s each on 4 vCPUs (AMD EPYC).", "r²SCAN+rVV10 relaxation of the stack in our DFT code, 16 runs (164 atoms): 103 to 261 s each on 16 vCPUs (AMD EPYC)."]}